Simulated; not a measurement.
{"fragment": "CH3CH2C", "formula": "C3H5", "face": "IrSi(011)", "about": "Part of a network of reactions for the thermal atomic layer deposition of IrSi on itself. The slab was cut from the crystal at rev-vdW-DF2's lattice (a = 5.556, b = 3.295, c = 6.265 Å), and is 7.4 Å thick, with its lowest 50% of atoms held and Si outermost. In rev-vdW-DF2 it had the lowest surface energy, by only 1 to 3%, of 38 endings of 9 low-index faces that aren't polar, each in its smallest cell, at chemical potentials midway between those of the film's equilibria with its two neighbouring solids. In rev-vdW-DF2's tests of this slab with Cl, CO and an adatom, a finer k-mesh than the energies' moved an energy of adsorption by up to 0.03 eV (1.6%), and more held layers by 0.07 eV (4.1%), where the percentages are of those energies' mean size.", "method": "Plane-wave PAW DFT. rev-vdW-DF2 made the structures and vibrations, from starts that learned potentials proposed, and r²SCAN+rVV10, optB88-vdW and RPBE are single points on those structures. optB88-vdW is close kin to rev-vdW-DF2, so their agreement shows little, and RPBE has no dispersion, so it binds large fragments too weakly. A star marks what is adsorbed. Each fragment is alone in its cell on a clean face, where a film that grows is crowded and rough. Energies are electronic, with no zero-point energy unless they say so. The slab is Ir48Si48, with its lowest 48 atoms held, in a cell of 1.57 nm² by 25 Å, with a dipole correction. Its k-mesh is 2×2 shifted for structures and 2×2 shifted for energies, which are extrapolated from a Gaussian smearing of 0.2 eV. Each energy had a search for lower electronic states. rev-vdW-DF2's also tested for a magnet, and the other methods have spin only where it found one. Free molecules and solids were relaxed in rev-vdW-DF2 too, in cells and meshes of their own, and each method has one cutoff for them and the slab. Atoms count as bonded within 1.22 times the sum of their covalent radii plus 0.1 Å, and hollows of different stacking aren't told apart. Wavenumbers are with the slab held still, so by the reduced mass the stretch of a bond to one of its atoms is too low, by up to about half where that atom is much the lighter.", "search": "The learned potential PET-MAD relaxed 112 starts, which were made by docking it at random sites. It then tried 64 changes to the lowest. Another learned potential relaxed 144 more starts. DFT relaxed 4 of the proposed structures.", "known_errors": ["Against 9 binding energies of H, O and small molecules on Ru, Rh and Ir, derived from measurements, the mean absolute error was 0.33 eV (29% of the mean size) in rev-vdW-DF2, 0.49 (43%) in r²SCAN+rVV10, 0.33 (29%) in optB88-vdW and 0.29 (25%) in RPBE. In rev-vdW-DF2, all of them were too strong. RPBE's error is mostly that of NH₃ and two alkanes, which it binds too weakly or not at all. In rev-vdW-DF2, 7 differences between them of over 0.2 eV (0.61 on average) were 25% off, and 100% had the right sign. So rev-vdW-DF2 missed our pass mark (0.2 eV and 25%, with differences under 50% off and 85% right in sign). Trends between faces are barely tested. No measured case had a halogen, a precursor or a large ligand, or was on Mo or a compound.", "A random 75 early fragments were searched again, about three times as hard and from another seed. In rev-vdW-DF2 that found a state over 0.1 eV lower (3% of a mean formation energy) in 6 of them, by at most 0.8 eV. The larger ones among them had had about 50 to 65 starts on PET-MAD, where later ones have 112."], "first_starts_that_became_something_else_on_PET-MAD": {"CH3CHCH*": 2}, "formation_energy_eV": {"reaction": "3 CH4(g) → CH3CH2C* + 3.5 H2(g)", "rev-vdW-DF2": 2.67, "r²SCAN+rVV10": 2.95, "optB88-vdW": 2.65, "RPBE": 3.49, "range": "0.84 eV, 29% of their mean size (0.30 eV without RPBE)", "signs": "agree"}, "in_rev-vdW-DF2": {"bonded": "C to 2 Ir", "bonds_to_the_slab_Å": {"C1–Ir(s)": [1.93, 1.93]}, "own_bonds_Å": {"C1–C2": 1.48, "C2–H3": 1.11, "C2–H4": 1.1, "C2–C5": 1.53, "C5–H6": 1.1, "C5–H7": 1.1, "C5–H8": 1.1}, "bader_charge_e": -0.09, "bader_charges_e": {"C1": -0.27, "C2": 0.05, "H3": 0.05, "H4": 0.04, "C5": 0.03, "H6": 0.01, "H7": 0.0, "H8": 0.01}, "work_function_eV": {"clean": 4.95, "with_it": 4.49}, "d_band_centre_of_the_bonded_atoms_when_clean_eV": -2.11, "largest_move_of_a_slab_atom_Å": 0.4, "wavenumbers_cm-1": "14i 77 122 218 269 375 461 630 730 934 996 1039 1138 1213 1283 1356 1366 1438 1446 2870 2943 2948 3020 3025", "poses_and_their_eV_above_it_on_the_structures_mesh": [["C to 2 Ir", 0.0], ["C to 2 Ir and 1 Si", 0.01], ["C to 2 Ir and 1 Si", 0.02], ["C to 2 Ir and 1 Si", 0.18]], "structure_Å": "C1 0.00 0.00 1.01; C2 -0.15 -0.06 2.48; H3 -0.80 -0.94 2.66; H4 0.83 -0.32 2.92; C5 -0.74 1.18 3.16; H6 -0.80 1.03 4.24; H7 -1.75 1.39 2.78; H8 -0.11 2.06 2.96; Ir(s) -0.84 0.95 -0.44; Ir(s) 1.14 -0.91 -0.25"}, "run_times": ["a search for a fragment's poses with the learned potential PET-MAD (104 atoms): 714 s on 16 vCPUs (Intel Xeon).", "relaxations with a learned potential, and not DFT (104 atoms): 10 s on one shared H100.", "rev-vdW-DF2 relaxation of a slab, 5 runs (96 to 104 atoms): 55 to 253 s each on 16 vCPUs (AMD EPYC, Intel Xeon).", "rev-vdW-DF2 single point on a slab, with a search for lower electronic states, 4 runs (96 to 104 atoms): 29 to 687 s each on 16 vCPUs (AMD EPYC, Intel Xeon).", "r²SCAN+rVV10 single point on a slab, with a search for lower electronic states, 2 runs (96 to 104 atoms): 116 to 167 s each on 16 vCPUs (AMD EPYC).", "optB88-vdW single point on a slab, with a search for lower electronic states, 2 runs (96 to 104 atoms): 31 to 41 s each on 16 vCPUs (AMD EPYC).", "RPBE single point on a slab, with a search for lower electronic states, 2 runs (96 to 104 atoms): 21 to 32 s each on 16 vCPUs (AMD EPYC).", "rev-vdW-DF2 force constants of an adsorbate by finite differences in the DFT code, 2 runs (104 atoms): 543 to 718 s each on 16 vCPUs (AMD EPYC, Intel Xeon)."]}